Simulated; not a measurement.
{"formula": "Y4Ga2O", "space_group": "P2_1/m", "property": "orbital make-up of the electronic states", "method": {"name": "r²SCAN, with Löwdin's projections of the states", "program": "our DFT code", "known_error": "In our tests on 61 crystals, our DFT code and VASP agreed within 0.05 eV on a centre and 1 point on a share nine times in ten, but another choice of orbitals often changes a share by 10 to 60% of itself, and typically moves a centre by 0.1 eV, or by 0.3 for an early metal's d and 0.7 for a metal's p."}, "notes": ["Our DFT code projects the states on free atoms' orbitals, made orthogonal by Löwdin's method, and our own script averages over energy, so counts and shares are approximate."], "caution": "The crystal's structure or ground state is in some doubt; see the notes after the results.", "structure": {"cell": {"a": 6.399, "b": 6.742, "c": 8.376, "beta": 109.05}, "sites": [["Y", "2e", 0.0637, 0.25, 0.3643], ["Y", "2e", 0.0975, 0.25, 0.9247], ["Y", "4f", 0.4919, 0.5039, 0.7388], ["Ga", "2e", 0.6996, 0.25, 0.0381], ["Ga", "2e", 0.7633, 0.25, 0.5718], ["O", "2e", 0.2691, 0.25, 0.1981]], "relaxed_in": "r²SCAN", "starting_structure": "a calculated one from the Alexandria database"}, "values": {"filled_shells": null, "shares_at_the_fermi_level_percent": null}, "ground_state": {"method": "r²SCAN", "program": "our DFT code", "energy_above_hull_meV_per_atom": 60, "magnetic_order": "ferromagnetic", "kind_of_order_is_decided_in_this_method": false}, "notes_on_the_results": {"notes": ["A run for this analysis departs from the ground state's: a moment differs by 0.36 μB. So one of the two isn't converged, or they are in different states. For that reason its figures, which follow, don't count as the crystal's values. Filled states per atom, of the shells that this analysis covers, with their centre, and in brackets their mean energies around the 10% and the 90% mark: Y 4d, 1.7 electrons at −2.03 eV (−5.88 to −0.28); Ga 4s, 1.2 electrons at −5.90 eV (−6.73 to −4.40); Ga 4p, 2.6 electrons at −1.25 eV (−2.59 to −0.38); O 2p, 4.8 electrons at −5.69 eV (−6.18 to −5.04). Energies are from the Fermi level, and states are counted down to −12 eV, or −17 for Ga 4s. A shell may have gaps between its marks, and a little weight in a distant band can pull either one far out. The d shell of Y is wide enough to take in part of its neighbours' states, so its count can be too high.", "A run for this analysis departs from the ground state's: a moment differs by 0.36 μB. So one of the two isn't converged, or they are in different states. For that reason its figures, which follow, don't count as the crystal's values. States at the Fermi level, per eV and per atom of each element: Y 4d 0.394, Ga 4s 0.007, Ga 4p 0.232 and O 2p 0.031. So the states there are 68% Y 4d, 1% Ga 4s, 20% Ga 4p, 1% O 2p and 10% in other orbitals. The d shell of Y is wide enough to take in part of its neighbours' states, so its share can be too high. All the states, of both spins, per eV and atom: 0.330 at the Fermi level. Below it they average 0.579 over 0.3 eV and 0.756 over 1.5 eV, and above it 0.347 and 0.625. Within 1.5 eV of the Fermi level, and averaged over about 0.1 eV, that density is highest (1.16) at −0.60 eV, and stays above half of that from −1.33 to −0.18 eV. It is lowest (0.33) at the Fermi level.", "The remaining notes are on the crystal's structure and ground state.", "The magnetic order is undecided, since no order with opposed spins was tried. DFT often gives a metal weak moments that the real one lacks, so this one's may not be real."]}, "run_times": {"this_property": ["Our DFT code, r²SCAN single point with density of states, 4 runs (14 atoms, 990-point k-mesh for the density of states, spin-polarised): from 2.4 min (180 k-points) to 6.2 min (504 k-points) on 16 vCPUs (AMD EPYC), summing to 15 min."]}}